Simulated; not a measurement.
{"formula": "Na5Ce3O8", "space_group": "R-3m", "property": "electric field gradients and quadrupole couplings", "method": {"name": "r²SCAN+U (U = 1 eV on Ce)", "program": "dft", "known_error": "In our tests on 74 crystals, none a known magnet or with a U, 83 quadrupole couplings lay typically 10% from the measured ones, but small ones can be far off, and in four salts with nearly degenerate d orbitals Fe's Mössbauer splittings were mostly 1.6 to 3 times too large."}, "notes": ["The gradients are for atoms at rest. Vzz is the tensor's principal value of largest size. A coupling is the size of eQVzz/h, for the isotope's tabulated quadrupole moment Q (Stone, IAEA, INDC(NDS)-0833, 2021). A site's number counts its element's sites in the structure's order.", "Spin–orbit coupling is left out, which can move the gradients at and beside Ce. In our tests it moved some heavy elements' by next to nothing, and Bi's in Bi₂Se₃ by over half.", "The gradients are those of the magnetic state, whose order, uneven filling of the orbitals or slight distortion can give a site a gradient or an asymmetry that the structure's symmetry forbids. Where it makes a site's atoms differ, the largest is given. An NQR line leaves out the hyperfine field of that order, which would split it.", "The remaining notes are on the crystal's structure and ground state.", "r²SCAN+U can choose the wrong magnetic order, or give one to a crystal that really has none."], "caution": "Some of these results are doubtful; see the notes after them.", "structure": {"cell": {"a": 7, "c": 16.446}, "sites": [["Na", "3a", 0, 0, 0], ["Na", "3b", 0, 0, 0.5], ["Na", "9d", 0.5, 0, 0.5], ["Ce", "9e", 0.5, 0, 0], ["O", "6c", 0, 0, 0.2585], ["O", "18h", 0.1545, 0.8455, 0.595]], "relaxed_in": "r²SCAN+U (U = 1 eV on Ce)", "starting_structure": "a calculated one from the Alexandria database"}, "values": {"sites": {"Na1": {"Vzz_1e21_V_per_m2": 0.74, "asymmetry": 0.0, "Vzz_axis": "along c", "isotope": "23Na", "quadrupole_coupling_size_MHz": 1.86, "highest_NQR_line_MHz": 0.929}, "Na2": {"Vzz_1e21_V_per_m2": -0.36, "asymmetry": 0.0, "Vzz_axis": "along c", "isotope": "23Na", "quadrupole_coupling_size_MHz": 0.914, "highest_NQR_line_MHz": 0.457}, "Na3": {"Vzz_1e21_V_per_m2": 0.13, "asymmetry": 0.66, "Vzz_axis": "at 74° to its shortest bond (to O)", "isotope": "23Na", "quadrupole_coupling_size_MHz": 0.33, "highest_NQR_line_MHz": 0.177}, "Ce": {"Vzz_1e21_V_per_m2": null}, "O1": {"Vzz_1e21_V_per_m2": 0.31, "asymmetry": 0.0, "isotope": "17O", "quadrupole_coupling_size_MHz": 0.193, "highest_NQR_line_MHz": 0.058}, "O2": {"Vzz_1e21_V_per_m2": 1.16, "asymmetry": 0.11, "isotope": "17O", "quadrupole_coupling_size_MHz": 0.719, "highest_NQR_line_MHz": 0.215}}}, "ground_state": {"method": "r²SCAN+U", "program": "dft", "energy_above_hull_meV_per_atom": 32, "magnetic_order": "ferromagnetic", "kind_of_order_is_decided_in_this_method": false}, "notes_on_the_results": {"notes": ["In 10²¹ V/m², Vzz comes out as +18.6 (asymmetry 0.39) at Ce. That isn't given as a value, since the f shell may be partly filled, and this calculation can't be relied on for which of its orbitals are filled.", "At O1 and O2, a coarser mesh of k-points may change the gradient by up to a quarter, or by 0.04 × 10²¹ V/m² where it is small.", "The remaining notes are on the crystal's structure and ground state.", "The magnetic order is undecided, since the lowest states are too close to rank with confidence.", "The electrons with a U may settle in several states, and this is the lowest that a search found in this cell.", "The crystal comes out as a metal with its U, which suits insulators: a U favours moments, and an order of charges or orbitals that would open a gap can be missed."]}, "run_times": {"this_property": ["r²SCAN+U single point with electric field gradients, 2 runs (16 atoms, spin-polarised): 22 s (432 k-points) and 2.0 min (1,024 k-points) on 16 vCPUs."]}}